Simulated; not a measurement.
{"material": "W(110) on HfSiO₄(101) (zircon structure)", "family": "metal films on oxides and halides", "design": {"metal": "W(110)", "substrate": "HfSiO4(101)"}, "interface": "W(110) on HfSiO₄(101) (zircon structure)", "metal_structure": "bcc", "model": "A clean film on a clean face, at 0 K. It is strained to a common cell with at least six of its atoms to a layer, and never to a smaller one or a multiple of that, even where the two lattices match, so it usually meets the face at many different sites. The work of adhesion is the work to part them, or twice the metal's surface energy if that is less. The contact angle follows from it by the Young–Dupré equation.", "method": "r²SCAN+rVV10 with PAW at 450 eV, in the DFT code. The learned potential PET-MAD searched for the face's reconstruction and the film's placing, and DFT relaxed the lowest that it found, with the ceramic's lower half held and the film's outer layers rigid. There is no dipole correction. Each material's crystal and surface energy, and an insulator's band edges, were calculated once beforehand, and aren't among this design's timed runs.", "check_against_measurements": {"summary": "The work of adhesion was compared with published wetting, mostly read at second hand (Harding 1970, Ogino 1973, Li 1992, Gladkikh 2015, and others). Nearly all is of liquid drops, whose works were divided by 0.78, the median ratio of the liquids' measured tensions to the calculated surface energies. On 46 pairs, changes were 0.73 J/m² off, against 0.84 for predicting none, but changes of substrate alone were no better than predicting none, and Fe, Co and Ni on silica came out about 1 J/m² too low. So the least change is supported only for a change of metal. A single contact angle, fitted to all pairs, does better, at 0.60. Pairs that reacted in the laboratory were left out, though some are allowed here, such as Ti on MgO. The angle was not scored, and the height and the barrier are unchecked. Three pairs that were found later, on Y₂O₃ and BaTiO₃, were missed by 0.4 to 0.6 J/m², and leave those figures nearly as they are. Only 16 of the listed crystals were compared, so the rest are unchecked, as are films of Sb, Bi and compounds.", "properties": {"work of adhesion": {"bar": "missed, with an error in a change of 0.73 J/m² where at most 0.45 was allowed, and 73% of signs right where 80% were needed", "least_change_taken_as_resolved": "0.8 J/m²"}}, "failed": {"a work of adhesion's change between two substrates": "an error in a change of 0.68 J/m², against a bar of 0.45 and 0.60 for predicting no change"}}, "work_of_adhesion_J_per_m2": 1.76, "work_to_part_J_per_m2": 1.76, "work_to_part_before_sides_relax_J_per_m2": 2.53, "work_to_part_by_PET_MAD_J_per_m2": 1.3, "given_back_as_sides_relax_J_per_m2": {"film": 0.24, "ceramic": 0.52}, "contact_angle_degrees": 123, "metal_surface_energy_J_per_m2": 3.91, "ceramic_surface_energy_mean_of_both_faces_J_per_m2": 2.01, "first_layer_above_highest_ceramic_atom_angstrom": 2.2, "first_layer_to_nearest_ceramic_atom": {"W–Hf": {"least_angstrom": 2.71, "mean_angstrom": 3.01, "film_atoms": 12, "film_atoms_near_the_least": 9, "near_means_within_angstrom": 0.35}, "W–O": {"least_angstrom": 2.18, "mean_angstrom": 2.48, "film_atoms": 12, "film_atoms_near_the_least": 10, "near_means_within_angstrom": 0.35}, "W–Si": {"least_angstrom": 3.18, "mean_angstrom": 3.6, "film_atoms": 12, "film_atoms_near_the_least": 6, "near_means_within_angstrom": 0.35}}, "in_the_top_angstrom_of_a_cell_of_the_bare_face": "4 O, 1 Hf and 1 Si", "area_angstrom2": 87.4, "film_principal_strains": [0.0386, -0.0079], "angle_as_laid_between_film_shortest_in_plane_bond_and_face_shortest_repeat_degrees": 0.0, "k_mesh": [5, 2, 1], "electron_barrier_with_HSE06_edges_eV": 2.94, "ceramic_HSE06_gap_on_its_mesh_eV": 7.3, "barrier_range_over_the_middle_atoms_eV": 1.13, "barrier_definition": "The bulk's HSE06 conduction edge, lined up on the electrostatic potential at the slab's middle atoms, less the slab's r²SCAN+rVV10 Fermi level. The range is the span of those atoms' line-ups. That span is between single sites of a thin, relaxed slab, and isn't the mean's error. In 173 test designs the innermost atoms alone moved the mean by at most about 0.25 eV.", "bulk_HSE06_and_r2SCAN_edges_seconds_on_16_CPUs": 36, "structure_relaxed_by_PET_MAD": {"cell_angstrom": [[5.518, 0.0, 0.0], [0.684, 15.834, 0.0], [0.0, 0.0, 27.129]], "elements": ["Hf", "Hf", "Hf", "O", "O", "O", "O", "O", "O", "O", "O", "O", "O", "O", "O", "Si", "Si", "Si", "Si", "Si", "Si", "O", "O", "O", "O", "O", "O", "O", "O", "O", "O", "O", "O", "Hf", "Hf", "Hf", "Hf", "Hf", "Hf", "O", "O", "O", "O", "O", "O", "O", "O", "O", "O", "O", "O", "Si", "Si", "Si", "Si", "Si", "Si", "O", "O", "O", "O", "O", "O", "O", "O", "O", "O", "O", "O", "Hf", "Hf", "Hf", "W", "W", "W", "W", "W", "W", "W", "W", "W", "W", "W", "W", "W", "W", "W", "W", "W", "W", "W", "W", "W", "W", "W", "W", "W", "W", "W", "W", "W", "W", "W", "W", "W", "W", "W", "W", "W", "W", "W", "W", "W", "W", "W", "W", "W", "W", "W", "W"], "positions_angstrom": [[0.787, 1.461, 5.626], [4.694, 6.739, 5.626], [3.083, 12.017, 5.626], [1.772, 3.197, 5.501], [5.679, 8.475, 5.501], [4.068, 13.753, 5.501], [3.321, 5.29, 5.5], [1.71, 10.568, 5.5], [4.933, 0.012, 5.5], [4.683, 2.662, 5.895], [3.071, 7.94, 5.895], [1.46, 13.218, 5.895], [2.343, 0.309, 6.289], [0.731, 5.587, 6.289], [4.638, 10.865, 6.289], [2.073, 4.594, 6.246], [0.462, 9.872, 6.246], [4.368, 15.15, 6.246], [4.738, 2.62, 7.476], [3.127, 7.898, 7.476], [1.516, 13.176, 7.476], [0.556, 1.631, 7.64], [4.463, 6.909, 7.64], [2.851, 12.187, 7.64], [2.191, 4.507, 7.919], [0.579, 9.785, 7.919], [4.486, 15.063, 7.919], [3.47, 2.039, 8.279], [1.858, 7.317, 8.279], [5.765, 12.595, 8.279], [4.924, 4.003, 8.279], [3.313, 9.281, 8.279], [1.701, 14.559, 8.279], [2.064, 0.515, 8.593], [0.452, 5.793, 8.593], [4.359, 11.071, 8.593], [3.136, 3.812, 9.638], [1.589, 9.066, 9.63], [5.451, 14.344, 9.562], [0.308, 0.239, 10.039], [4.24, 5.563, 9.988], [2.656, 10.91, 10.014], [1.741, 2.213, 10.112], [5.734, 7.521, 10.116], [4.116, 12.865, 10.131], [1.398, 5.072, 10.337], [5.367, 10.356, 10.333], [3.787, 15.576, 10.456], [4.633, 2.679, 10.605], [3.142, 7.938, 10.625], [1.437, 13.243, 10.659], [0.379, 1.661, 10.828], [4.409, 6.925, 10.837], [2.788, 12.287, 10.872], [1.553, 5.037, 11.975], [5.631, 10.226, 11.938], [3.638, 15.63, 12.104], [2.939, 4.188, 11.906], [1.502, 9.406, 11.821], [4.865, 14.689, 12.657], [0.187, 1.446, 12.423], [4.363, 6.727, 12.457], [2.879, 12.236, 12.494], [0.429, 4.185, 12.783], [4.584, 9.372, 12.81], [2.314, 14.97, 12.786], [2.902, 1.3, 12.747], [1.609, 6.48, 12.743], [5.733, 11.595, 12.793], [4.274, 2.904, 12.718], [2.867, 8.166, 12.718], [0.996, 13.458, 12.717], [6.21, 11.864, 15.017], [8.8, 11.989, 14.783], [7.557, 14.741, 15.002], [4.824, 14.657, 14.959], [8.658, 17.32, 14.883], [5.909, 17.258, 15.049], [6.729, 19.912, 14.919], [9.479, 19.919, 15.132], [7.725, 22.494, 14.922], [4.964, 22.49, 14.965], [8.559, 25.178, 15.175], [5.79, 25.117, 14.922], [7.15, 10.658, 17.221], [4.397, 10.651, 17.147], [8.26, 13.28, 17.103], [5.5, 13.31, 17.137], [9.365, 15.957, 17.136], [6.606, 15.966, 17.194], [7.61, 18.586, 17.19], [4.864, 18.58, 17.182], [8.591, 21.221, 17.194], [5.861, 21.232, 17.167], [9.597, 23.821, 17.185], [6.81, 23.828, 17.18], [6.362, 11.977, 19.394], [9.121, 11.977, 19.394], [7.396, 14.616, 19.394], [4.637, 14.616, 19.394], [8.43, 17.255, 19.394], [5.67, 17.255, 19.394], [6.704, 19.894, 19.394], [9.463, 19.894, 19.394], [7.738, 22.533, 19.394], [4.979, 22.533, 19.394], [8.772, 25.172, 19.394], [6.012, 25.172, 19.394], [7.225, 10.658, 21.629], [4.466, 10.658, 21.629], [8.259, 13.296, 21.629], [5.499, 13.296, 21.629], [9.292, 15.936, 21.629], [6.533, 15.936, 21.629], [7.567, 18.574, 21.629], [4.808, 18.574, 21.629], [8.601, 21.213, 21.629], [5.841, 21.213, 21.629], [9.634, 23.852, 21.629], [6.875, 23.852, 21.629]]}, "structure_relaxed_by_DFT": {"cell_angstrom": [[5.518, 0.0, 0.0], [0.684, 15.834, 0.0], [0.0, 0.0, 27.129]], "elements": ["Hf", "Hf", "Hf", "O", "O", "O", "O", "O", "O", "O", "O", "O", "O", "O", "O", "Si", "Si", "Si", "Si", "Si", "Si", "O", "O", "O", "O", "O", "O", "O", "O", "O", "O", "O", "O", "Hf", "Hf", "Hf", "Hf", "Hf", "Hf", "O", "O", "O", "O", "O", "O", "O", "O", "O", "O", "O", "O", "Si", "Si", "Si", "Si", "Si", "Si", "O", "O", "O", "O", "O", "O", "O", "O", "O", "O", "O", "O", "Hf", "Hf", "Hf", "W", "W", "W", "W", "W", "W", "W", "W", "W", "W", "W", "W", "W", "W", "W", "W", "W", "W", "W", "W", "W", "W", "W", "W", "W", "W", "W", "W", "W", "W", "W", "W", "W", "W", "W", "W", "W", "W", "W", "W", "W", "W", "W", "W", "W", "W", "W", "W"], "positions_angstrom": [[0.787, 1.461, 5.626], [4.694, 6.739, 5.626], [3.083, 12.017, 5.626], [1.772, 3.197, 5.501], [5.679, 8.475, 5.501], [4.068, 13.753, 5.501], [3.321, 5.29, 5.5], [1.71, 10.568, 5.5], [4.933, 0.012, 5.5], [4.683, 2.662, 5.895], [3.071, 7.94, 5.895], [1.46, 13.218, 5.895], [2.343, 0.309, 6.289], [0.731, 5.587, 6.289], [4.638, 10.865, 6.289], [2.073, 4.594, 6.246], [0.462, 9.872, 6.246], [4.368, 15.15, 6.246], [4.738, 2.62, 7.476], [3.127, 7.898, 7.476], [1.516, 13.176, 7.476], [0.556, 1.631, 7.64], [4.463, 6.909, 7.64], [2.851, 12.187, 7.64], [2.191, 4.507, 7.919], [0.579, 9.785, 7.919], [4.486, 15.063, 7.919], [3.47, 2.039, 8.279], [1.858, 7.317, 8.279], [5.765, 12.595, 8.279], [4.924, 4.003, 8.279], [3.313, 9.281, 8.279], [1.701, 14.559, 8.279], [2.064, 0.515, 8.593], [0.452, 5.793, 8.593], [4.359, 11.071, 8.593], [3.143, 3.8, 9.657], [1.602, 9.056, 9.637], [5.451, 14.342, 9.581], [0.305, 0.238, 10.052], [4.244, 5.565, 9.981], [2.652, 10.909, 9.98], [1.734, 2.201, 10.117], [5.736, 7.509, 10.11], [4.104, 12.858, 10.086], [1.389, 5.074, 10.301], [5.364, 10.35, 10.296], [3.774, 15.572, 10.408], [4.639, 2.668, 10.599], [3.153, 7.931, 10.608], [1.432, 13.236, 10.625], [0.376, 1.653, 10.866], [4.413, 6.921, 10.85], [2.785, 12.282, 10.851], [1.55, 5.033, 11.942], [5.642, 10.217, 11.9], [3.63, 15.622, 12.063], [2.936, 4.184, 11.833], [1.512, 9.395, 11.766], [4.874, 14.693, 12.57], [0.154, 1.444, 12.469], [4.358, 6.724, 12.474], [2.898, 12.221, 12.452], [0.434, 4.164, 12.718], [4.611, 9.338, 12.746], [2.307, 14.941, 12.701], [2.908, 1.293, 12.682], [1.636, 6.476, 12.69], [5.773, 11.59, 12.716], [4.243, 2.932, 12.729], [2.86, 8.194, 12.72], [0.974, 13.457, 12.692], [6.254, 11.865, 14.987], [8.943, 11.953, 14.821], [7.561, 14.7, 14.97], [4.79, 14.6, 14.933], [8.654, 17.281, 14.862], [5.902, 17.214, 14.944], [6.746, 19.886, 14.896], [9.49, 19.906, 15.088], [7.734, 22.454, 14.892], [4.989, 22.458, 14.872], [8.611, 25.184, 15.128], [5.84, 25.103, 14.898], [7.181, 10.638, 17.153], [4.422, 10.635, 17.104], [8.277, 13.258, 17.065], [5.518, 13.28, 17.095], [9.378, 15.936, 17.093], [6.616, 15.935, 17.113], [7.609, 18.552, 17.125], [4.866, 18.556, 17.118], [8.611, 21.204, 17.133], [5.871, 21.202, 17.117], [9.61, 23.801, 17.118], [6.827, 23.806, 17.111], [6.379, 11.953, 19.328], [9.139, 11.953, 19.328], [7.413, 14.592, 19.328], [4.654, 14.592, 19.328], [8.447, 17.231, 19.328], [5.688, 17.231, 19.328], [6.721, 19.87, 19.328], [9.481, 19.87, 19.328], [7.755, 22.509, 19.328], [4.996, 22.509, 19.328], [8.789, 25.148, 19.328], [6.03, 25.148, 19.328], [7.242, 10.634, 21.563], [4.483, 10.634, 21.563], [8.276, 13.273, 21.563], [5.517, 13.273, 21.563], [9.31, 15.912, 21.563], [6.55, 15.912, 21.563], [7.584, 18.55, 21.563], [4.825, 18.55, 21.563], [8.618, 21.189, 21.563], [5.859, 21.189, 21.563], [9.652, 23.828, 21.563], [6.892, 23.828, 21.563]]}, "run_times": ["search of a film's placings with PET-MAD (120 atoms): 91 s on 16 vCPUs (Intel Xeon).", "r²SCAN+rVV10 relaxation of a slab, 5 runs (48 to 120 atoms): 51 to 647 s each on 16 vCPUs (AMD EPYC, Intel Xeon).", "r²SCAN+rVV10 levels of a slab (120 atoms): 124 s on 16 vCPUs (Intel Xeon)."]}